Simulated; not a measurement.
{"formula": "GePoO4", "space_group": "I4_1/amd", "property": "refractive index and optical absorption", "method": {"name": "r²SCAN with spin–orbit coupling, by independent particles, with the shift that would give HSE06's gap without the coupling, and without excitons, local fields or phonons", "program": "dft", "known_error": "In our tests it missed 15 measured gaps of compounds of Tl, Pb or Bi by 0.4 eV on average, mostly too low, and eight refractive indices were 4% too high."}, "notes": ["Each transition is smeared by 0.1 eV, which limits how well an onset is placed.", "The remaining notes are on the crystal's structure and ground state.", "Nearly all the compounds of Po from which the hull is built are copies of like elements' compounds, so a missing competing phase is likelier than usual.", "Without spin–orbit coupling, the gap in r²SCAN of a compound of Pb, Bi or Po can be far wider than the real one, as it is in PbTe and Bi₂Te₃.", "With spin–orbit coupling a gap in r²SCAN is usually too narrow, so it needn't be nearer the real one than the gap without."], "structure": {"origin_choice": 2, "cell": {"a": 7.043, "c": 6.44}, "sites": [["Ge", "4a", 0, 0.75, 0.125], ["Po", "4b", 0, 0.25, 0.375], ["O", "16h", 0, 0.0681, 0.6888]], "relaxed_in": "r²SCAN", "starting_structure": "a guess, made by putting other elements into another crystal's structure, with its cell estimated from like compounds, by learned potentials and a fit to DFT's volumes"}, "values": {"refractive_index_at_long_wavelengths": 2.28, "electronic_permittivity": 5.22, "refractive_index_at_589_nm": 2.4, "refractive_index_at_589_nm_by_polarisation": {"across c": 2.39, "along c": 2.42}, "birefringence_at_long_wavelengths": 0.044, "birefringence_at_589_nm": 0.025, "abbe_number": 14, "onset_of_direct_absorption_at_1_per_μm_eV": 3.64, "onset_above_band_gap_eV": 0.13, "onset_of_direct_absorption_at_10_per_μm_eV": 3.73, "direct_absorption_at_589_nm_per_μm": 0, "efficiency_of_an_ideal_solar_cell_0.5_μm_thick_by_direct_absorption_percent": 0.7}, "ground_state": {"method": "r²SCAN", "program": "dft", "energy_above_hull_meV_per_atom": 36, "magnetic_order": "none"}, "notes_on_the_results": {"notes": ["Every transition is moved up by 0.73 eV, which without the coupling would make the least direct gap 4.74 eV, as in HSE06. The coupling narrows r²SCAN's least direct gap by 1.10 eV, to 2.91 eV, which the shift makes 3.64 eV. It narrows r²SCAN's band gap by 0.89 eV, and the same change turns the 4.40 eV in HSE06 into 3.52 eV.", "Up to 11 eV, the mean ε₂, smoothed by 0.1 eV, has peaks of 6.0 at 4.9 eV and 5.0 at 7.5 eV.", "Without the coupling, by the same functional and shift, absorption would reach 1 per μm at 4.74 eV, which is 0.34 eV above its band gap of 4.40 eV; the index at 589 nm would be 2.26; the Abbe number would be 23.0; a film's efficiency would be 0.0%.", "The remaining notes are on the crystal's structure and ground state.", "Another structure of this formula, one built by analogy with a form of ThGeO₄, in space group I4_1/a, lies 22 meV per atom below the crystal."]}, "run_times": {"this_property": ["r²SCAN single point (12 atoms, 4×4×4 k-mesh): 9 s on 4 vCPUs (Intel Xeon).", "HSE06 single point with band energies (12 atoms, 32 k-points, bands at 6 k-points): 24 s on 16 vCPUs (Intel Xeon).", "r²SCAN+SOC single point with band energies (12 atoms, 4×4×4 k-mesh, with a search for the band edges over many further k-points): 2.7 min on 16 vCPUs (Intel Xeon).", "r²SCAN+SOC single point with independent-particle optics (12 atoms, 5×5×5 k-mesh, 25×25×25 k-mesh for the optics, 72 empty bands): 37 min on 32 vCPUs (Intel Xeon).", "r²SCAN single point with independent-particle optics (12 atoms, 5×5×5 k-mesh, 25×25×25 k-mesh for the optics, 36 empty bands): 5.2 min on 16 vCPUs (Intel Xeon).", "r²SCAN single point with independent-particle optics (12 atoms, 5×5×5 k-mesh, 36 empty bands, k·p interpolation between the k-points): 2.3 min on 4 vCPUs (Intel Xeon).", "Together these used 22 vCPU-hours."]}}